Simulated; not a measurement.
{"formula": "KNa2BO3", "space_group": "Pmmn", "property": "point defect", "of": {"defect": "Pm on Na's site"}, "method": {"name": "HSE06 supercell at one k-point, with the atoms held where r²SCAN left them after a search in PBEsol, and corrected for its size, with the 4f electrons of Pm held in the core, as many as Pm³⁺ has", "program": "VASP 6.6.1, with our DFT code for the band gap and the permittivities, and pydefect 0.10.1 for the correction", "known_error": "This sort of defect wasn't checked systematically, but donors' levels deeper than 0.1 eV were 0.3 eV from measured ones on average, and anion vacancies' 0.5 eV; any level at which the 4f shell of Pm gains or loses an electron is missing, and so is any charge that needs one."}, "notes": ["Charges from +2 to 0 were calculated, in a supercell of 56 atoms whose images lie 9.9 Å apart. There, at one mean-value k-point, away from Γ, VASP relaxed eleven defect structures with PBEsol, and then, with r²SCAN, the best at each charge that the defect held. A relaxation stops, often at its first step in the second functional, once it is predicted to gain under 4 meV more in the first or 8 meV in the second, and that gain is counted. One that runs out of steps may have up to 50 meV left. The size correction (after Kumagai and Oba) uses a static permittivity of 6.1 to 6.6 by axis.", "Only the nearest neighbours are listed, so longer bonds may be left out.", "The remaining notes are on the crystal's structure and ground state.", "The gap in r²SCAN is typically 20 to 30% too narrow, by our tests."], "caution": "Some of these results are doubtful; see the notes after them.", "structure": {"origin_choice": 2, "cell": {"a": 5.581, "b": 5.983, "c": 5.55}, "sites": [["K", "2a", 0.25, 0.25, 0.0779], ["Na", "4e", 0.25, 0.5208, 0.6255], ["B", "2b", 0.25, 0.75, 0.2041], ["O", "2b", 0.25, 0.75, 0.9558], ["O", "4f", 0.5371, 0.25, 0.6648]], "relaxed_in": "r²SCAN", "starting_structure": "a measured one from the Crystallography Open Database"}, "values": {"host_band_gap_eV": 4.68, "stable_charges": [2, 1, 0], "further_charges_may_be_stable": true, "transition_levels": [{"charges": "+2/+1", "above_valence_band_eV": 3.57, "below_conduction_band_eV": 1.1}, {"charges": "+1/0", "above_valence_band_eV": 4.42, "below_conduction_band_eV": 0.25}]}, "ground_state": {"method": "r²SCAN", "program": "our DFT code", "energy_above_hull_meV_per_atom": 0, "magnetic_order": "none"}, "notes_on_the_results": {"notes": ["VASP then ran HSE06 on three of the defect's structures and on the perfect cell, with the atoms held. Those are the states that were stable in r²SCAN or might become so, and the hybrid hasn't tested any other charge. The valence-band top is the perfect cell's highest level, moved by r²SCAN's step from its k-point to the true top, and the gap of 4.7 eV is HSE06's by our DFT code.", "As the Fermi level rises through the gap, the defect's charge goes from +2 to +1, then 0. (+2/+1) lies 3.57 eV above the valence-band top and 1.10 eV below the conduction-band bottom. (+1/0) lies 4.42 eV above the valence-band top and 0.25 eV below the conduction-band bottom. No negative state was found to be stable in the gap.", "Counting from the valence-band top, the study from r²SCAN's energies, in the same gap, has (+2/+1) at 3.48 eV; (+1/0) at 4.39 eV.", "At a charge of +2, it has 5 O at 2.21 to 2.37 Å and 1 B at 2.77 Å, where Na had 5 O at 2.29 to 2.43 Å, 1 B at 2.71 Å and 1 Na at 2.74 Å (of which 1 Na is now 2.96 Å away). At a charge of +1, with one unpaired electron and 71% of the atoms' spin on one Pm and one K, it has 5 O at 2.24 to 2.51 Å and 1 B at 2.83 Å, where Na had 5 O at 2.29 to 2.43 Å, 1 B at 2.71 Å and 1 Na at 2.74 Å (of which 1 Na is now 2.95 Å away). At a charge of 0, it has 5 O at 2.25 to 2.67 Å and 1 B at 2.84 Å, where Na had 5 O at 2.29 to 2.43 Å, 1 B at 2.71 Å and 1 Na at 2.74 Å (of which 1 Na is now 3.03 Å away), and lies 0.3 Å off the site.", "The 4f electrons of Pm are held in the core, so any band edge, level or trapping that they would bring is left out. No run was made at a negative charge, since the search stops where PBEsol shows no level of the defect's own for more electrons, so such a state isn't ruled out.", "HSE06 often makes so wide a gap too narrow, by a few tenths of an eV or, in the widest, by over 2 eV, so levels may lie further from one edge or both than is given, and one just inside the true gap may be missed."]}, "run_times": {"this_property": ["Our DFT code, r²SCAN single point (14 atoms, 54 k-points): 7 s on 4 vCPUs (AMD EPYC).", "Our DFT code, HSE06 single point (14 atoms, 36 k-points): 19 s on 16 vCPUs (AMD EPYC).", "Our DFT code, r²SCAN single point with band energies (14 atoms, 108 k-points, bands at 4 k-points): 9 s on 4 vCPUs (AMD EPYC).", "Our DFT code, r²SCAN DFPT Γ-point phonons, permittivity and Born charges with their ground state (14 atoms, 54 k-points, further k-points of its own for the field's response): 24 s on 16 vCPUs (AMD EPYC).", "pydefect, finite-size charge corrections, 10 runs: 2 to 3 s each on 4 vCPUs (AMD EPYC), summing to 21 s.", "Its runs, timed or not, include those on the perfect crystal, and the semilocal search for the defect's structures."]}}